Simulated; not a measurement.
{"series": "Permittivity and gap: perovskite SrHfO₃ with 1 M for Hf and 1 O vacancy in 8 formula units, in the lowest arrangement found, stress-free", "what_changes": "M", "about": "These values are gathered from the members' own records, and the series may have further members that aren't given here. A pair of members is compared in the methods that have both. The methods disagree on it if two put it in opposite orders, each by more than any stated margin, and it's otherwise too close to tell if one is within that margin. Signs are counted likewise. A percentage is null where the mean size is within the margin. Agreement between methods doesn't show that they're right.", "quantities": [{"quantity": "1000 over the mean static permittivity", "methods_and_checks": ["DFT in VASP at 0 K, in small ordered cells, from structures that the learned potential PET-MAD proposed. Each functional has its own relaxations. A ferroelectric cell's permittivity is that of one frozen domain. So a dopant or strain that makes it more polar can lower it here, and yet raise it at room temperature, by bringing the Curie point nearer. No such permittivity has a check against measurements. Of the checks against measurements that bear on such cells, r²SCAN+rVV10 passed 2 and missed 1, as the members' records say. It missed the check of changes with doping and alloying. A doped cell is one arrangement in one shape of cell, either of which can decide the sign of a change."], "members": [{"member": "Ca", "note": "By formal charges, its ions' shifts give a polarisation in µC/cm² of 4.9 in r²SCAN+rVV10, 4.7 in PBEsol and 4.7 in the LDA. Its own record lists a doubt.", "r²SCAN+rVV10": 35.3, "PBEsol": 31.0, "LDA": 33.2}, {"member": "Mg", "note": "By formal charges, its ions' shifts give a polarisation in µC/cm² of 4.3 in r²SCAN+rVV10, 4.5 in PBEsol and 4.5 in the LDA.", "r²SCAN+rVV10": 40.1, "PBEsol": 37.9, "LDA": 40.9}, {"member": "Sr", "note": "By formal charges, its ions' shifts give a polarisation in µC/cm² of 11.5 in r²SCAN+rVV10, 12.1 in PBEsol and 12.2 in the LDA.", "r²SCAN+rVV10": 36.4, "PBEsol": 34.2, "LDA": 37.2}, {"member": "Zn", "note": "By formal charges, its ions' shifts give a polarisation in µC/cm² of 4.7 in r²SCAN+rVV10, 4.8 in PBEsol and 4.7 in the LDA.", "r²SCAN+rVV10": 40.0, "PBEsol": 37.5, "LDA": 40.5}], "agreement": {"margin": 0.5, "all methods": {"on_each_member's_sign": {"agree": 4, "disagree": 0}, "on_each_pair's_order": {"agree": 5, "disagree": 0, "too_close_to_tell": 1}}, "PBEsol against r²SCAN+rVV10": {"on_each_member's_sign": {"agree": 4, "disagree": 0}, "on_each_pair's_order": {"agree": 5, "disagree": 0, "too_close_to_tell": 1}, "mean_difference": -2.8, "mean_absolute_difference_as_percent_of_the_mean_size": 7.4, "mean_absolute_difference_in_changes_between_members_as_percent_of_their_mean_size": 36.7}, "LDA against r²SCAN+rVV10": {"on_each_member's_sign": {"agree": 4, "disagree": 0}, "on_each_pair's_order": {"agree": 5, "disagree": 0, "too_close_to_tell": 1}, "mean_difference": 0.0, "mean_absolute_difference_as_percent_of_the_mean_size": 2.8, "mean_absolute_difference_in_changes_between_members_as_percent_of_their_mean_size": 50.0}}}, {"quantity": "the permittivity between fields of ±1 MV/cm along the most polarisable axis", "methods_and_checks": ["DFT in VASP at 0 K, in small ordered cells, from structures that the learned potential PET-MAD proposed. Each functional has its own relaxations. For such cells it has no check against measurements. A doped cell is one arrangement in one shape of cell, either of which can decide the sign of a change."], "members": [{"member": "Ca", "note": "Its own record lists a doubt.", "r²SCAN+rVV10": 30.2, "PBEsol": 35.0, "LDA": 33.4}, {"member": "Mg", "r²SCAN+rVV10": 27.2, "PBEsol": 29.4, "LDA": 27.0}, {"member": "Sr", "r²SCAN+rVV10": 28.5, "PBEsol": 30.4, "LDA": 28.2}, {"member": "Zn", "r²SCAN+rVV10": 26.3, "PBEsol": 28.7, "LDA": 26.4}], "agreement": {"margin": 0.9, "all methods": {"on_each_member's_sign": {"agree": 4, "disagree": 0}, "on_each_pair's_order": {"agree": 5, "disagree": 0, "too_close_to_tell": 1}}, "PBEsol against r²SCAN+rVV10": {"on_each_member's_sign": {"agree": 4, "disagree": 0}, "on_each_pair's_order": {"agree": 5, "disagree": 0, "too_close_to_tell": 1}, "mean_difference": 2.82, "mean_absolute_difference_as_percent_of_the_mean_size": 10.1, "mean_absolute_difference_in_changes_between_members_as_percent_of_their_mean_size": 68.5}, "LDA against r²SCAN+rVV10": {"on_each_member's_sign": {"agree": 4, "disagree": 0}, "on_each_pair's_order": {"agree": 5, "disagree": 0, "too_close_to_tell": 1}, "mean_difference": 0.7, "mean_absolute_difference_as_percent_of_the_mean_size": 3.4, "mean_absolute_difference_in_changes_between_members_as_percent_of_their_mean_size": 83.1}}}, {"quantity": "the gap, in eV", "methods_and_checks": ["DFT in VASP at 0 K, in small ordered cells, from structures that the learned potential PET-MAD proposed. Each functional has its own relaxations, but for the hybrids and any G₀W₀, which are on the r²SCAN+rVV10 structures. Of the checks against measurements that bear on such cells, HSE06 passed 1 and missed none, as the members' records say. A doped cell is one arrangement in one shape of cell, either of which can decide the sign of a change."], "members": [{"member": "Ca", "note": "Its own record lists a doubt.", "r²SCAN+rVV10": 2.98, "PBEsol": 2.71, "LDA": 2.66, "HSE06": 4.16, "dielectric-dependent hybrid": 4.74}, {"member": "Mg", "r²SCAN+rVV10": 3.38, "PBEsol": 3.05, "LDA": 3.09, "HSE06": 4.46, "dielectric-dependent hybrid": 5.03}, {"member": "Sr", "r²SCAN+rVV10": 2.87, "PBEsol": 2.55, "LDA": 2.49, "HSE06": 3.98, "dielectric-dependent hybrid": 4.56}, {"member": "Zn", "r²SCAN+rVV10": 2.62, "PBEsol": 2.31, "LDA": 2.28, "HSE06": 3.77, "dielectric-dependent hybrid": 4.3}], "agreement": {"margin": 0.02, "all methods": {"on_each_member's_sign": {"agree": 4, "disagree": 0}, "on_each_pair's_order": {"agree": 6, "disagree": 0}}, "PBEsol against r²SCAN+rVV10": {"on_each_member's_sign": {"agree": 4, "disagree": 0}, "on_each_pair's_order": {"agree": 6, "disagree": 0}, "mean_difference": -0.308, "mean_absolute_difference_as_percent_of_the_mean_size": 10.4, "mean_absolute_difference_in_changes_between_members_as_percent_of_their_mean_size": 7.9}, "LDA against r²SCAN+rVV10": {"on_each_member's_sign": {"agree": 4, "disagree": 0}, "on_each_pair's_order": {"agree": 6, "disagree": 0}, "mean_difference": -0.333, "mean_absolute_difference_as_percent_of_the_mean_size": 11.2, "mean_absolute_difference_in_changes_between_members_as_percent_of_their_mean_size": 12.1}, "HSE06 against r²SCAN+rVV10": {"on_each_member's_sign": {"agree": 4, "disagree": 0}, "on_each_pair's_order": {"agree": 6, "disagree": 0}, "mean_difference": 1.13, "mean_absolute_difference_as_percent_of_the_mean_size": 38.1, "mean_absolute_difference_in_changes_between_members_as_percent_of_their_mean_size": 14.2}, "dielectric-dependent hybrid against r²SCAN+rVV10": {"on_each_member's_sign": {"agree": 4, "disagree": 0}, "on_each_pair's_order": {"agree": 6, "disagree": 0}, "mean_difference": 1.69, "mean_absolute_difference_as_percent_of_the_mean_size": 57.2, "mean_absolute_difference_in_changes_between_members_as_percent_of_their_mean_size": 14.2}}}]}